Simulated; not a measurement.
{"formula": "BaRhPt2Ga4", "space_group": "R-3m", "property": "optical response and colour of a metal", "method": {"name": "r²SCAN", "program": "dft", "known_error": "In our tests on 21 metals, its reflectance near 633 nm missed the measured one by 4 percentage points in the median, but by 19 to 28 in copper, TiN and AuAl₂, and in an earlier test by 38 in VN."}, "notes": ["The spectrum is that of independent particles, without local fields or spin–orbit coupling. The free electrons' damping isn't calculated, but taken as 0.1 eV. The transitions between bands are smeared by 0.1 eV, and their lifetimes, which would smooth peaks and dips, are left out.", "A reflectance is a flat surface's at normal incidence, and the colour is that of its mirror reflection in daylight. They and ε are means over polarisations. The film is free-standing and has that mean ε, and the sunlight is AM1.5G. The sphere is far smaller than the wavelength, and a value for a range is a mean over photon energy. The dip is the lowest clear local minimum from 390 to 750 nm, and its place is only rough.", "The lowest plasmon is taken as the first energy at which ε₁ rises through zero with an ε₂ under 2, or under 5 if that zero is sharp. The strongest peak of energy loss can lie far higher. Over 8 eV ε₁ often grazes zero, so the plasmon can be many eV wide, and another zero could have counted. Its energy hasn't been tested against measurement."], "structure": {"cell": {"a": 4.265, "c": 29.226}, "sites": [["Ba", "3a", 0, 0, 0], ["Rh", "3b", 0, 0, 0.5], ["Pt", "6c", 0, 0, 0.2264], ["Ga", "6c", 0, 0, 0.135], ["Ga", "6c", 0, 0, 0.4105]], "relaxed_in": "r²SCAN", "starting_structure": "a calculated one from the Alexandria database"}, "values": {"unscreened_plasma_energy_of_free_electrons_eV": 4.52, "least_unscreened_plasma_energy_over_polarisations_eV": 2.3, "polarisation_of_plasmon_and_onset": "across c", "lowest_plasmon_eV": 12.85, "interband_onset_eV": null, "reflectance_percent": {"450 nm": 37, "550 nm": 50, "633 nm": 55, "650 nm": 56}, "permittivity_at_633_nm": {"ε1": -2.6, "ε2": 15}, "dip_in_reflectance": {"wavelength_nm": 430, "reflectance_percent": 31}, "interband_ε2": {"0.5 eV": 26, "0.75 eV": 28, "1 eV": 34, "1.25 eV": 25, "1.5 eV": 17, "2 eV": 14, "3 eV": 8.1, "5 eV": 7.4}, "plasmonic_quality_−ε1/ε2_at_633_nm": 0.18, "colour_CIELAB": {"L*": 76, "a*": -2, "b*": 13, "C*": 13}, "sunlight_absorbed_by_an_opaque_piece_percent": 45, "daylight_through_a_10_nm_film_percent": 34, "width_of_hyperbolic_range_eV": 0.0, "absorption_of_a_small_sphere_in_water_um2_per_um3": {"400 to 700 nm": 22, "700 to 1350 nm": 5.6}, "mean_interband_ε2_from_800_to_2500_nm": 26}, "ground_state": {"method": "r²SCAN", "program": "dft", "energy_above_hull_meV_per_atom": 82, "magnetic_order": "none"}, "notes_on_the_results": {"notes": ["The free electrons' plasma energy is 4.52 eV (5.3 across c and 2.3 along c). The plasmon is given for light polarised across c, where the crystal conducts best. That polarisation's ε₁ first rises through zero at 2.83 eV, but with an ε₂ of 6.7 that is too damped to count as a plasmon. The lowest zero that is sharp, or has little loss, is the plasmon at 12.85 eV.", "Up to 8 eV, the mean ε₂ of the transitions between bands has local peaks of 35 at 1.0 eV and 11 at 3.3 eV. For light polarised across c, the ε₂ of the transitions between bands is already over 1 at 0.3 eV, the lowest energy that is looked at, so no onset is given. A clear window, in which it stays under 1 just above the plasmon, is looked for only where the plasmon lies under 5 eV.", "At 633 nm, by axis, ε is −6.6 + 13i across c and 5.5 + 18i along c. Depending on the polarisation, it reflects 59% across c and 48% along c, a contrast of 12 points by the unrounded values.", "Between 0.5 and 5 eV, a small sphere of it in water absorbs with its most prominent peak at 2.72 eV, where its cross-section for each volume is 34 μm² per μm³ and ε is −2.0 + 7.3i for the polarisation that absorbs most. By 5 eV that cross-section has risen further, to 52. The sphere's plasmon needs ε₁ near −3.5 and a small ε₂.", "From 0.44 eV to 2.46 eV, ε₁ is negative for one polarisation and positive for another, and that is the widest of several such stretches. But to count as hyperbolic it has to be larger in size than ε₂ in both, and no such range is 0.05 eV wide. Within that stretch it comes nearest at 1.52 eV, where ε is −12 + 20i across c and 7.8 + 12i along c."]}, "run_times": {"this_property": ["r²SCAN single point with independent-particle optics (8 atoms, 400 k-points, 124 bands, k·p interpolation between the k-points): 67 s on 4 vCPUs (AMD EPYC)."]}}